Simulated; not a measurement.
{"formula": "Gd2H4Te", "space_group": "R-3m", "property": "relaxed structure and formation energy", "method": {"name": "r²SCAN", "program": "dft", "known_error": "On compounds other than oxides and halides in our tests, it missed measured formation enthalpies by 0.06 eV per atom and volumes by 1.6% on average. Its competing phases and elements may have used any of our builds. Put on one zero, their energies agreed within 0.13 meV per atom in nine of ten, but about one magnetic run in fifty ended in another state."}, "notes": ["The values with spin–orbit coupling rest on a further run, with no atom moved and the spins started along c. All the others leave it out.", "The hull is built from a list of measured and predicted phases of these elements, in the same method. Most of those were relaxed by a learned potential and then loosely by DFT, which in a few left the potential's cell as it was.", "The formation energy leaves out zero-point energy, which matters with so much hydrogen.", "A label such as H1 counts that element's sites, in the structure's order.", "Our list of phases has no other structure of this formula, so none was compared.", "Its gap is called direct or indirect in the zone of the magnetic cell, which is twice as large as the crystal's primitive cell and folds its bands.", "The gap in r²SCAN is typically 20 to 30% too narrow, by our tests.", "r²SCAN can choose the wrong magnetic order, or give one to a crystal that really has none."], "structure": {"cell": {"a": 3.891, "c": 22.883}, "sites": [["Gd", "6c", 0, 0, 0.2369], ["H", "6c", 0, 0, 0.1379], ["H", "6c", 0, 0, 0.4358], ["Te", "3a", 0, 0, 0]], "relaxed_in": "r²SCAN", "before_relaxation": {"source": "a guess, made by putting other elements into a structure that a learned potential had relaxed, and scaling its cell", "space_group": "R-3m", "cell": {"a": 3.942, "c": 22.002}, "sites": [["Gd", "6c", 0, 0, 0.2446], ["H", "6c", 0, 0, 0.1366], ["H", "6c", 0, 0, 0.4326], ["Te", "3a", 0, 0, 0]]}}, "values": {"formation_energy_eV_per_atom": -0.941, "energy_above_hull_meV_per_atom": 15, "cohesive_energy_eV_per_atom": 3.75, "band_gap_eV": 1.57, "gap_is_direct": false, "least_direct_gap_eV": 1.88, "density_g_per_cm3": 7.41, "volume_Å3_per_atom": 14.29, "magnetic_order": "antiferromagnetic", "kind_of_order_is_decided_in_this_method": true, "net_moment_μB_per_formula_unit": 0.0, "formation_energy_with_spin_orbit_eV_per_atom": -0.94, "band_gap_with_spin_orbit_eV": 1.49, "dimensions_of_bonding": 3, "is_polar": false, "nearest_neighbours_Å": {"Gd–H": 2.25, "Gd–Te": 3.15}, "neighbours": {"Gd": "7 H (3 at 2.25, 1 at 2.26 and 3 at 2.44 Å) and 3 Te at 3.15 Å", "H1": "4 Gd (1 at 2.26 and 3 at 2.44 Å)", "H2": "3 Gd at 2.25 Å", "Te": "6 Gd at 3.15 Å"}, "shortest_distances_of_other_pairs_Å": {"Gd–Gd": 3.89}, "lowest_mixture_of_other_formulas": [{"formula": "GdH3", "space_group": "P-3c1", "share_of_atoms": 0.571, "formation_energy_eV_per_atom": -0.674, "structure_is_from": "the Materials Project"}, {"formula": "GdHTe", "space_group": "P-6m2", "share_of_atoms": 0.429, "formation_energy_eV_per_atom": -1.333, "structure_is_by_analogy": true}], "energy_above_that_mixture_meV_per_atom": 15}, "notes_on_the_results": {"notes": ["DFT reaches this structure both by itself and after a learned potential has taken the relaxation's first steps. No distortion of lower symmetry was looked for, except any that an order of spins or orbitals brings, so the crystal may be unstable against one.", "Through its 7 H and 3 Te, Gd shares faces with 6 Gd, edges with 6 Gd, and corners with 3 Gd.", "The formation energy is relative to ferromagnetic hcp Gd, H₂ molecules and trigonal Te."]}, "run_times": {"relaxation_and_ground_state": ["The learned potential PET-OMat, first guess at the structure, which DFT may not use (7 atoms): 8 s on 4 vCPUs (AMD EPYC).", "r²SCAN single point, 13 runs (spin-polarised): from 8 s (7 atoms, 100 k-points) to 19 s (14 atoms, 100 k-points, light settings) on 4 vCPUs (Intel Xeon), summing to 2.9 min.", "r²SCAN single point (14 atoms, 200 k-points, spin-polarised): 17 s on 16 vCPUs (Intel Xeon).", "r²SCAN relaxation, 2 runs (7 atoms, spin-polarised): 15 s (100 k-points, 5 steps) and 19 s (242 k-points, 6 steps) on 4 vCPUs (Intel Xeon).", "r²SCAN single point with band energies, 3 runs (14 atoms, 200 k-points, spin-polarised): from 13 s (bands at 28 k-points) to 17 s (bands at 108 k-points) on 16 vCPUs (Intel Xeon), summing to 46 s.", "r²SCAN single point with band energies (14 atoms, 36 k-points, bands at 13 k-points, spin-polarised): 24 s on 4 vCPUs (Intel Xeon).", "r²SCAN+SOC single point with band energies (14 atoms, 36 k-points, bands at 13 k-points): 20 s on 16 vCPUs (Intel Xeon).", "Together these used 38 vCPU-minutes."]}}